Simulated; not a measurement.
{"formula": "Na4TiS4", "space_group": "P-42_1c", "property": "electric field gradients and quadrupole couplings", "method": {"name": "r²SCAN", "program": "dft", "known_error": "In our tests on 74 crystals, 83 quadrupole couplings of various elements lay typically 10% from the measured ones, and within 25% four times in five, though small ones can be far off."}, "notes": ["The gradients are for atoms at rest. Vzz is the tensor's principal value of largest size. A coupling is the size of eQVzz/h, for the isotope's tabulated quadrupole moment Q (Stone, IAEA, INDC(NDS)-0833, 2021).", "The remaining notes are on the crystal's structure and ground state.", "The gap in r²SCAN is typically 20 to 30% too narrow, by our tests."], "caution": "The crystal's structure or ground state is in some doubt; see the notes after the results.", "structure": {"cell": {"a": 7.743, "c": 6.864}, "sites": [["Na", "8e", 0.0904, 0.3008, 0.4664], ["Ti", "2a", 0, 0, 0], ["S", "8e", 0.0855, 0.7698, 0.8173]], "relaxed_in": "r²SCAN", "starting_structure": "a calculated one from the Open Quantum Materials Database"}, "values": {"sites": {"Na": {"Vzz_1e21_V_per_m2": -0.79, "asymmetry": 0.4, "Vzz_axis": "towards a neighbouring S", "isotope": "23Na", "quadrupole_coupling_size_MHz": 1.98, "highest_NQR_line_MHz": 1.02}, "Ti": {"Vzz_1e21_V_per_m2": 1.71, "asymmetry": 0.0, "isotope": "49Ti", "quadrupole_coupling_size_MHz": 10.2, "highest_NQR_line_MHz": 2.18}, "S": {"Vzz_1e21_V_per_m2": 1.24, "asymmetry": 0.65, "isotope": "33S", "quadrupole_coupling_size_MHz": 2.08, "highest_NQR_line_MHz": 1.11}}}, "ground_state": {"method": "r²SCAN", "program": "dft", "energy_above_hull_meV_per_atom": 15, "magnetic_order": "none"}, "notes_on_the_results": {"notes": ["The remaining notes are on the crystal's structure and ground state.", "The crystal lies 15 meV per atom above another structure of this formula, one built by analogy with a form of Na₄TiO₄, in space group P-1."]}, "run_times": {"this_property": ["r²SCAN single point with electric field gradients (18 atoms, 96 k-points): 32 s on 4 vCPUs (Intel Xeon)."]}}